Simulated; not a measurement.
{"formula": "HfFeSb", "space_group": "P-62m", "property": "relaxed structure and formation energy", "method": {"name": "r²SCAN", "program": "dft", "known_error": "On magnetic metals in our tests, it missed measured formation enthalpies by 0.08 eV per atom and volumes by 2% on average. Its competing phases and elements may have used any of our builds. Put on one zero, their energies agreed within 0.13 meV per atom in nine of ten, but about one magnetic run in fifty ended in another state."}, "notes": ["A learned potential took the relaxation's first steps, and DFT finished it. No distortion of lower symmetry was looked for, except any that an order of spins or orbitals brings, so the crystal may be unstable against one.", "The values with spin–orbit coupling rest on a further run, with no atom moved and the spins started along c. All the others leave it out.", "The hull is built from a list of measured and predicted phases of these elements, in the same method. Most of those were relaxed by a learned potential and then loosely by DFT, which in a few left the potential's cell as it was.", "In our tests the cohesive energies of 22 transition metals missed by 0.4 eV per atom on average, and a compound carries its elements' errors in proportion.", "The states at the Fermi level are averaged over about 0.1 eV.", "A label such as Sb1 counts that element's sites, in the structure's order.", "r²SCAN puts the magnetic metals Cr, Fe and Co too low in energy beside many of their compounds, so one that has been made can seem unstable, most of all where that element is among its competing phases. In our tests, the formation energies of CoSb, Co₂P, Zr₂Co, HfCo₂, FeGe, FeSi and Cr₃Si lay about 0.1 to 0.2 eV per atom above measured ones, but those of Pt's alloys with Cr or Fe (CrPt₃, FePt, FePt₃ and Fe₃Pt) lay about as far below.", "r²SCAN can give a metal moments that are too large, or that the real one lacks, and can choose the wrong order."], "caution": "Some of these results are doubtful; see the notes after them.", "structure": {"cell": {"a": 7.003, "c": 3.849}, "sites": [["Hf", "3f", 0.4079, 0, 0], ["Fe", "3g", 0.7431, 0, 0.5], ["Sb", "1a", 0, 0, 0], ["Sb", "2d", "1/3", "2/3", 0.5]], "relaxed_in": "r²SCAN", "before_relaxation": {"source": "a guess, made by putting other elements into a known structure and scaling its cell", "space_group": "P-62m", "cell": {"a": 6.703, "c": 4.049}, "sites": [["Hf", "3f", 0.4196, 0, 0], ["Fe", "3g", 0.7533, 0, 0.5], ["Sb", "1a", 0, 0, 0], ["Sb", "2d", "1/3", "2/3", 0.5]]}}, "values": {"formation_energy_eV_per_atom": -0.263, "energy_above_hull_meV_per_atom": 153, "cohesive_energy_eV_per_atom": 4.79, "band_gap_eV": 0.0, "states_at_fermi_level_per_eV_per_atom": 0.42, "unenhanced_sommerfeld_coefficient_mJ_per_K2_per_mol_of_atoms": 1.0, "density_g_per_cm3": 10.85, "volume_Å3_per_atom": 18.16, "magnetic_order": "antiferromagnetic", "kind_of_order_is_decided_in_this_method": true, "net_moment_μB_per_formula_unit": 0.0, "formation_energy_with_spin_orbit_eV_per_atom": -0.262, "band_gap_with_spin_orbit_eV": 0.0, "states_at_fermi_level_with_spin_orbit_per_eV_per_atom": 0.43, "dimensions_of_bonding": 3, "is_polar": false, "nearest_neighbours_Å": {"Fe–Sb": 2.63, "Hf–Sb": 2.86}, "neighbours": {"Hf": "5 Sb at 2.86 Å, 6 Fe (2 at 3.04 and 4 at 3.16 Å) and 4 Hf at 3.68 Å", "Fe": "4 Sb (2 at 2.63 and 2 at 2.64 Å), 6 Hf (2 at 3.04 and 4 at 3.16 Å) and 2 Fe at 3.12 Å", "Sb1": "6 Fe at 2.63 Å and 3 Hf at 2.86 Å", "Sb2": "3 Fe at 2.64 Å and 6 Hf at 2.86 Å"}, "shortest_distances_of_other_pairs_Å": {"Sb–Sb": 3.85}, "lowest_mixture_of_other_formulas": [{"formula": "HfSb", "space_group": "Cmcm", "share_of_atoms": 0.667, "formation_energy_eV_per_atom": -0.624, "structure_is_from": "the Materials Project"}, {"formula": "Fe", "share_of_atoms": 0.333}], "energy_above_that_mixture_meV_per_atom": 153}, "notes_on_the_results": {"notes": ["The formation energy is relative to hcp Hf, ferromagnetic bcc Fe and rhombohedral Sb.", "Another structure of this formula, one from OQMD in space group F-43m, lies 71 meV per atom below the crystal. That structure has a formation energy of −0.334 eV per atom and 19.1 Å³ per atom, and is listed with 3 atoms in its primitive cell. On its own mesh of k-points, that structure's gap is zero in r²SCAN (a full calculation may find another magnetic order, and a gap that differs by about 1 eV).", "A non-collinear magnetic order, of which none was calculated, is likely to be lower.", "In its magnetic order, a distortion strains the crystal by up to 0.3% and shifts atoms by up to 0.05 Å, which is averaged out in the structure that is given."]}, "run_times": {"relaxation_and_ground_state": ["The learned potential PET-OMat, first guess at the structure, which DFT may not use (9 atoms): 8 s on 4 vCPUs (Intel Xeon).", "r²SCAN single point, 9 runs: from 14 s (9 atoms, 324 k-points, light settings) to 57 s (9 atoms, 704 k-points, spin-polarised) on 4 vCPUs (AMD EPYC), summing to 4.6 min.", "r²SCAN single point, 18 runs (spin-polarised): from 18 s (18 atoms, 180 k-points, light settings) to 84 s (18 atoms, 270 k-points) on 16 vCPUs, summing to 10 min.", "r²SCAN relaxation, 8 runs (spin-polarised): from 16 s (9 atoms, 288 k-points, 4 steps) to 4.2 min (18 atoms, 144 k-points, 13 steps) on 16 vCPUs (AMD EPYC), summing to 9.8 min.", "r²SCAN single point with band energies (18 atoms, 270 k-points, bands at 147 k-points, spin-polarised): 1.9 min on 16 vCPUs (AMD EPYC).", "r²SCAN single point with density of states (18 atoms, 64 k-points, 512-point k-mesh for the density of states, spin-polarised): 44 s on 16 vCPUs (AMD EPYC).", "r²SCAN+SOC single point with density of states (18 atoms, 64 k-points, 512-point k-mesh for the density of states): 3.1 min on 16 vCPUs (AMD EPYC).", "Together these used 7.2 vCPU-hours."]}}